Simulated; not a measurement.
{"formula": "CsPuHBr6", "space_group": "P1", "property": "magnetic ground state among collinear orders", "method": {"name": "r²SCAN+rVV10", "program": "dft", "known_error": "On compounds of Ce, Yb and the actinides in our tests, it told rightly whether a magnet has a net moment or is an antiferromagnet in 29 of 41, and gave moments to 30 of 43 that have no magnetic order."}, "notes": ["The moments are spins alone, and a site's is that within a sphere whose radius is about 0.4 of its atom's shortest bond.", "A label such as Br1 counts that element's sites, in the structure's order.", "The values with spin–orbit coupling rest on a further run, with no atom moved and the spins started along c. All the others leave it out. A small change in an actinide's spin doesn't show that the coupling matters little.", "A partly filled 5f shell has several states in r²SCAN, and a calculation can end in one that is up to 0.1 eV per atom above the lowest, with another gap and another ranking of the magnetic orders.", "The moments on plutonium are the spins alone, without the orbital moment, which opposes the spin and is usually as large or larger. The real moments on plutonium, and their order, may be quite different, or they may vanish.", "r²SCAN puts the filled 5f levels of plutonium too high and the empty ones too low, so the real gap may be much wider than r²SCAN's, as it was by 1.5 to 2 eV in our tests of three dioxides."], "caution": "Some of these results are doubtful; see the notes after them.", "structure": {"cell": {"a": 6.511, "b": 7.374, "c": 7.692, "alpha": 75.56, "beta": 89.19, "gamma": 65.37}, "sites": [["Cs", "1a", 0, 0, 0], ["Pu", "1a", 0.2153, 0.2621, 0.4213], ["H", "1a", 0.6515, 0.5146, 0.493], ["Br", "1a", 0.0131, 0.0005, 0.5086], ["Br", "1a", 0.411, 0.5395, 0.3272], ["Br", "1a", 0.4511, 0.1014, 0.7537], ["Br", "1a", 0.5148, 0.0079, 0.2478], ["Br", "1a", 0.8405, 0.5089, 0.6153], ["Br", "1a", 0.9475, 0.4911, 0.1036]], "relaxed_in": "r²SCAN+rVV10", "starting_structure": "a calculated one from the Alexandria database"}, "values": {"magnetic_order": "antiferromagnetic", "kind_of_order_is_decided_in_this_method": false, "net_moment_μB_per_formula_unit": 0.0, "site_moments_μB": {"Pu": [3.98, -3.98], "Br1": [0.04, -0.04], "Br3": [0.04, -0.04], "Br4": [0.04, -0.04], "Br6": [0.04, -0.04]}, "with_spin_orbit": {"sizes_of_spin_moments_μB": {"Pu": 3.78}}, "without_it_on_the_same_k_points": {"sizes_of_spin_moments_μB": {"Pu": 3.98}}, "list_of_orders": [{"order": "the ground state's order (spins opposed in none of the Pu–Pu pairs at 6.51 Å, all at 7.37 Å and none at 7.69 Å)", "energy_meV_per_magnetic_atom": -1.4}, {"order": "spins opposed in none of the Pu–Pu pairs at 6.51 Å, all at 7.37 Å and all at 7.69 Å", "energy_meV_per_magnetic_atom": -0.6}, {"order": "spins opposed in all of the Pu–Pu pairs at 6.51 Å, all at 7.37 Å and none at 7.69 Å", "energy_meV_per_magnetic_atom": -0.6}, {"order": "spins opposed in all of the Pu–Pu pairs at 6.51 Å, none at 7.37 Å and all at 7.69 Å", "energy_meV_per_magnetic_atom": -0.3}, {"order": "parallel spins", "energy_meV_per_magnetic_atom": 0}]}, "ground_state": {"method": "r²SCAN+rVV10", "program": "dft", "energy_above_hull_meV_per_atom": 59}, "notes_on_the_results": {"notes": ["By their coarse meshes of k-points, the list's energies can be several meV off.", "The magnetic order is undecided, since the lowest states are too close to rank with confidence. One of them has a net moment of 4.0 μB per formula unit, and the values are for another. Spins are parallel out to 6.51 Å, and opposed in all of the Pu–Pu pairs at 7.37 Å and in all at 7.53 Å. The spins form alternating (010) layers, 6.5 Å apart. With its spins parallel, the net moment is 4.00 μB per formula unit, which counts the spin outside the spheres too.", "This is the lowest state found from 12 collinear starts. The list's distances and energies, per Pu, are from rougher runs with fewer k-points, on the structure relaxed from parallel spins. With the full k-points, and relaxed only where that promised a gain, this state lies 0.3 meV per Pu below parallel spins. Relaxing this order promised next to no gain, so its structure is the one to which the parallel start relaxed. In the rougher runs, an opposed order at +0.1 meV per Pu has a gap in r²SCAN+rVV10 that is 0.14 eV wider than parallel spins'. The list leaves out further states, from −0.2 up."]}}